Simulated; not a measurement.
{"formula": "BaBr2F8", "space_group": "I-4", "property": "orbital make-up of the electronic states", "method": {"name": "r²SCAN, with Löwdin's projections of the states", "program": "our DFT code", "known_error": "In our tests on 61 crystals, our DFT code and VASP agreed within 0.05 eV on a centre and 1 point on a share nine times in ten, but another choice of orbitals often changes a share by 10 to 60% of itself, and typically moves a centre by 0.1 eV, or by 0.3 for an early metal's d and 0.7 for a metal's p."}, "notes": ["Our DFT code projects the states on free atoms' orbitals, made orthogonal by Löwdin's method, and our own script averages over energy, so counts and shares are approximate.", "A shell's centre is the mean energy of the middle 80% of its filled states, over all its element's atoms, and its marks are the means around their 10% and 90% points. Its count includes its share of the bonds, so a formally empty shell has one too.", "What a shell has below the lowest energy that is counted, as in the 2s bands of N, O and F, is left out, so its count can be short.", "Energies are from the valence-band top, and states are counted down to −12 eV, or −17 for Ba 5p. A shell may have gaps between its marks, so its centre is a mean and needn't be a level. Weight in a distant band can pull a mark far out, and the centre too.", "The shares of the highest filled and the lowest empty state are means over any states that are degenerate with them. Those within 0.3 eV can differ, since a flatter band nearby can outweigh that state.", "The rest of the states lies in shells that aren't named, such as most elements' outer s, or in no orbital, as between the atoms. Most metals' empty p shells aren't projected on, so their neighbours' counts and shares take in part of that weight.", "The empty d shell of Ba is projected on for the shares, and not for the counts.", "The d shell of Ba is wide enough to take in part of the neighbours' states, so its weight in the filled states can be too high.", "These states are calculated without spin–orbit coupling, which would split Ba 5p and Br 4p.", "The remaining notes are on the crystal's structure and ground state.", "The gap of a halide in r²SCAN is typically 25 to 35% too narrow, by our tests."], "values": {"filled_shells": {"Ba 5p": {"electrons_per_atom": 6.0, "centre_eV": -9.99, "lower_mark_eV": -10.1, "upper_mark_eV": -8.9}, "Br 4p": {"electrons_per_atom": 3.3, "centre_eV": -3.84, "lower_mark_eV": -6.6, "upper_mark_eV": 0.0}, "F 2p": {"electrons_per_atom": 5.5, "centre_eV": -3.03, "lower_mark_eV": -5.7, "upper_mark_eV": -1.6}}, "shares_within_0.3_eV_of_the_valence_band_top_percent": {"Br 4p": 56, "F 2p": 43, "the rest": 1}, "shares_within_0.3_eV_of_the_conduction_band_bottom_percent": {"Br 4p": 56, "F 2p": 33, "Ba 5d": 4, "the rest": 7}, "shares_of_the_highest_filled_state_percent": {"Br 4p": 55, "F 2p": 44, "the rest": 1}, "shares_of_the_lowest_empty_state_percent": {"Br 4p": 55, "F 2p": 31, "Ba 5d": 5, "the rest": 10}}, "structure": {"cell": {"a": 9.672, "c": 8.022}, "sites": [["Ba", "2a", 0, 0, 0], ["Ba", "2c", 0, 0.5, 0.25], ["Br", "8g", 0.1576, 0.2233, 0.6348], ["F", "8g", 0.0161, 0.8207, 0.7309], ["F", "8g", 0.0592, 0.775, 0.2519], ["F", "8g", 0.0848, 0.382, 0.5318], ["F", "8g", 0.1601, 0.2456, 0.0435]], "relaxed_in": "r²SCAN", "starting_structure": "a calculated one from the Materials Project"}, "ground_state": {"method": "r²SCAN", "program": "our DFT code", "energy_above_hull_meV_per_atom": 0, "magnetic_order": "none"}, "notes_on_the_results": {"notes": ["The highest energy at which Ba 5p holds most of the states is −9.82 eV, and the next band begins 3.00 eV above that."]}, "run_times": {"this_property": ["Our DFT code, r²SCAN single point with density of states, 2 runs (22 atoms, 4×4×4 k-mesh, 9×9×9 k-mesh for the density of states): 58 to 60 s each on 16 vCPUs (AMD EPYC).", "Of these, the runs added for the analysis of the shells (methods run: r²SCAN) used 15 vCPU-minutes.", "Of these, the runs added for the analysis of the band edges (methods run: r²SCAN) used 16 vCPU-minutes.", "A calculation may also rest on runs that weren't added for it."]}}